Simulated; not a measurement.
{"formula": "BaFeP", "space_group": "P4/nmm", "property": "a calculation that gave no result", "of": {"calculation": "the spins' linear response", "settings": {"transition": "Néel", "functional": "r2SCAN"}}, "method": {"name": "the spins' linear response, for the crystal as relaxed in r²SCAN+rVV10", "program": "dft"}, "notes": ["The remaining notes are on the crystal's structure and ground state.", "r²SCAN puts the magnetic metals Cr, Fe and Co too low in energy beside many of their compounds, so one that has been made can seem unstable, most of all where that element is among its competing phases.", "In square sheets of Fe in tetrahedra, r²SCAN gives moments that are too large, and often a gap. Real crystals with such sheets are mostly metals, with smaller moments or, as in FeSe and LiFeAs, no magnetic order.", "r²SCAN+rVV10 can give a metal moments that are too large, or that the real one lacks, and can choose the wrong order."], "caution": "The crystal's structure or ground state is in some doubt; see the notes after the results.", "structure": {"origin_choice": 2, "cell": {"a": 3.913, "c": 10.046}, "sites": [["Ba", "2c", 0.25, 0.25, 0.2893], ["Fe", "2a", 0.75, 0.25, 0], ["P", "2c", 0.25, 0.25, 0.8763]], "relaxed_in": "r²SCAN+rVV10", "starting_structure": "a calculated one from the Alexandria database"}, "ground_state": {"method": "r²SCAN+rVV10", "program": "dft", "energy_above_hull_meV_per_atom": 130, "magnetic_order": "antiferromagnetic"}, "notes_on_the_results": {"notes": ["The calculation in r²SCAN gave no ordering temperature. The response couldn't be completed, as happens where a moment dies on the finer mesh or the state is unstable, so there are no values.", "The remaining notes are on the crystal's structure and ground state.", "In its magnetic order, a distortion strains the crystal by up to 1.2%, which is averaged out in the structure that is given."]}, "run_times": {"this_calculation": ["r²SCAN single point (12 atoms, 48 k-points, spin-polarised, light settings): 19 s on 4 vCPUs (AMD EPYC).", "r²SCAN single point with exchange couplings, stopped by an error (12 atoms, 405 k-points, spin-polarised): 12 min on 16 vCPUs (AMD EPYC).", "Together these used 3.2 vCPU-hours."]}}